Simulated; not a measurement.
{"formula": "Mn2Co2Pd2GaAl", "space_group": "P-4m2", "property": "optical response and colour of a metal", "method": {"name": "r²SCAN", "program": "dft", "known_error": "In our tests on 21 metals, its reflectance near 633 nm missed the measured one by 4 percentage points in the median, but by 19 to 28 in copper, TiN and AuAl₂, and in an earlier test by 38 in VN."}, "notes": ["The spectrum is that of independent particles, without local fields or spin–orbit coupling. The free electrons' damping isn't calculated, but taken as 0.1 eV. The transitions between bands are smeared by 0.1 eV, and their lifetimes, which would smooth peaks and dips, are left out.", "A reflectance is a flat surface's at normal incidence, and the colour is that of its mirror reflection in daylight. They and ε are means over polarisations. The film is free-standing and has that mean ε, and the sunlight is AM1.5G. The sphere is far smaller than the wavelength, and a value for a range is a mean over photon energy. The dip is the lowest clear local minimum from 390 to 750 nm, and its place is only rough.", "These are the figures of the magnetic order that is given, and can change much with that order. The plasma energy and colour can be far off if the moments are false.", "The lowest plasmon is taken as the first energy at which ε₁ rises through zero with an ε₂ under 2, or under 5 if that zero is sharp. The strongest peak of energy loss can lie far higher. Over 8 eV ε₁ often grazes zero, so the plasmon can be many eV wide, and another zero could have counted. Its energy hasn't been tested against measurement.", "The remaining notes are on the crystal's structure and ground state.", "r²SCAN puts the magnetic metals Cr, Fe and Co too low in energy beside many of their compounds, so one that has been made can seem unstable, most of all where that element is among its competing phases.", "r²SCAN can give a metal moments that are too large, or that the real one lacks, and can choose the wrong order."], "structure": {"cell": {"a": 4.217, "c": 5.951}, "sites": [["Mn", "1a", 0, 0, 0], ["Mn", "1c", 0.5, 0.5, 0.5], ["Co", "2g", 0, 0.5, 0.2497], ["Pd", "2g", 0, 0.5, 0.7478], ["Ga", "1b", 0.5, 0.5, 0], ["Al", "1d", 0, 0, 0.5]], "relaxed_in": "r²SCAN", "starting_structure": "a calculated one from the Open Quantum Materials Database"}, "values": {"unscreened_plasma_energy_of_free_electrons_eV": 5.69, "polarisation_of_plasmon_and_onset": "none, as they are those of the mean ε", "lowest_plasmon_eV": 15.56, "interband_onset_eV": null, "reflectance_percent": {"450 nm": 41, "550 nm": 53, "633 nm": 51, "650 nm": 49}, "permittivity_at_633_nm": {"ε1": 7.4, "ε2": 22}, "dip_in_reflectance": {"wavelength_nm": 440, "reflectance_percent": 40}, "interband_ε2": {"0.5 eV": 12, "0.75 eV": 2.8, "1 eV": 3.3, "1.25 eV": 7.1, "1.5 eV": 11, "2 eV": 22, "3 eV": 12, "5 eV": 6.5}, "colour_CIELAB": {"L*": 78, "a*": -5, "b*": 10, "C*": 11}, "sunlight_absorbed_by_an_opaque_piece_percent": 45, "daylight_through_a_10_nm_film_percent": 23, "width_of_hyperbolic_range_eV": 0.0, "absorption_of_a_small_sphere_in_water_um2_per_um3": {"400 to 700 nm": 16, "700 to 1350 nm": 9.0}, "mean_interband_ε2_from_800_to_2500_nm": 5.9}, "ground_state": {"method": "r²SCAN", "program": "dft", "energy_above_hull_meV_per_atom": 18, "magnetic_order": "ferromagnetic"}, "notes_on_the_results": {"notes": ["The mean ε₁ first rises through zero at 1.26 eV, but with an ε₂ of 8.9 that is too damped to count as a plasmon. The lowest zero that is sharp, or has little loss, is the plasmon at 15.56 eV.", "Up to 8 eV, the mean ε₂ of the transitions between bands has local peaks of 23 at 2.0 eV, 13 at 3.1 eV and 8.0 at 5.7 eV. It is already over 1 at 0.3 eV, the lowest energy that is looked at, so no onset is given. A clear window, in which it stays under 1 just above the plasmon, is looked for only where the plasmon lies under 5 eV.", "Between 0.5 and 5 eV, a small sphere of it in water absorbs with its most prominent peak at 4.92 eV, where its cross-section for each volume is 64 μm² per μm³ and ε is −0.44 + 6.6i. The sphere's plasmon needs ε₁ near −3.5 and a small ε₂."]}, "run_times": {"this_property": ["r²SCAN single point with independent-particle optics (8 atoms, 810 k-points, 405-point k-mesh for the optics, 131 bands, k·p interpolation between the k-points, spin-polarised): 3.0 min on 4 vCPUs (AMD EPYC)."]}}